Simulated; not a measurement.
{"title": "First ligand exchange, on hydroxylated α-Al₂O₃(0001), with 15.3 bridging OH per nm²: SiMe₃(OEt) binds at O–H and loses OEt as EtOH", "sort": "first ligand exchange", "process": "Steps of this sort occur in an inhibitor's adsorption for area-selective deposition. These molecules and this surface are one of many combinations that were calculated for comparison, and need not be a working process.", "equation": "O–H* + SiMe₃(OEt) → O–SiMe₃* + EtOH", "notation": "A star marks what is bound to the surface. Me is methyl and OEt is ethoxo.", "surface": "hydroxylated α-Al₂O₃(0001), with 15.3 bridging OH per nm²", "molecules": ["SiMe₃(OEt), ethoxytrimethylsilane", "EtOH, ethanol"], "series": [{"series": "on several surfaces: SiMe₃(OEt) binds at X–H and loses OEt as EtOH", "what_changes": "the surface", "here": "hydroxylated α-Al₂O₃(0001), with 15.3 bridging OH per nm²"}, {"series": "on hydroxylated α-Al₂O₃(0001), with 15.3 bridging OH per nm²: SiMe₃L binds at O–H and loses L as HL", "what_changes": "the ligand L", "here": "OEt"}, {"series": "on hydroxylated α-Al₂O₃(0001), with 15.3 bridging OH per nm²: a precursor of Si binds at O–H and loses OEt as EtOH", "what_changes": "the rest of the precursor", "here": "SiMe₃(OEt)"}], "method": {"slab": "The slab was cut from the bulk crystal, with 4 Al–O₃–Al layers, of which the lowest is held. Each outer Al was replaced by three H. Its back is bare and relaxed. The cell has r²SCAN+rVV10's own lattice constants. For this record DFT relaxed all but the 35 held atoms of the slab's 154 (Al₄₉H₂₁O₈₄), in a periodic cell of 12.58 by 12.58 Å at 120° (1.37 nm²) that is 25 Å high.", "dft": "Plane-wave PAW DFT in our DFT code, with a cutoff of 540 eV (around which the plane waves fade out), the Γ point alone, Gaussian smearing of 0.01 eV and a dipole correction. Each gas is one molecule in a box, at the same cutoff. Structures were converged on r²SCAN+rVV10's own forces, to 0.03 eV/Å unless a doubt says otherwise, by our optimiser, in which a learned potential only chooses the next point. Each energy is then a single point with a search for lower electronic states, magnetic ones included. The values in HSE06-D3(BJ), rev-vdW-DF2, RPBE and ωB97M-V are such single points on r²SCAN+rVV10's structures, and not those methods' own minima or saddles. RPBE has no dispersion term, so can put a state that dispersion binds, as it does a large adsorbed molecule, far too high.", "search": "Paths were searched with the potential PET-MAD (PET-MAD-S 1.6, learned from r²SCAN without spin), with D3(BJ) added. From 9 choices of reacting atoms it relaxed 224 poses with the bonds half made, tried to climb from 34 of them to saddles, and drove the bonds from 20 other starts, and found 26 paths, repeats included. The choices were of these sorts: at an OH bonded to two Al, with that group's own hydrogen; at an OH bonded to two Al, with the proton of a neighbour, an OH bonded to two Al. A second learned potential made 191 further searches for saddles and relaxed 200 poses of the adsorbed gas. The path that is given began as the second potential's proposal. 7 of the lowest paths were then tried in DFT. The record gives one that runs downhill from the gas if there is one, and otherwise the lowest, preferring those without side reactions. Each saddle has a negative curvature in DFT, and was followed down on both sides. A lower path, or another reaction altogether, may exist. Any barrier between the gas and the path's start wasn't searched for in DFT.", "zero_point_terms": "They are harmonic, from the vibrations of 13 atoms at and around the reacting bonds, with all the others held. Each is for r²SCAN+rVV10's own states, and needn't suit a method whose value is between others. None is given for a value whose free molecule isn't wholly among those atoms. ", "warnings": "The optimiser's points go through the program's interface for dynamics, which can warn of a trajectory's energy whenever the search jumps to an unrelated structure. A real change of electronic state at a given structure shows against its single point, and is then listed as a doubt."}, "known_errors": ["This sort of step missed our check against measurements. Against 4 measured apparent activation energies, of silanes with silica's OH and of water with Al–CH₃, with zero-point terms added, r²SCAN+rVV10 was off by 0.27 eV on average (31% of their mean size), and too low in 2. On the same structures the error was 0.26 eV (30%) in HSE06-D3(BJ), 0.28 eV (33%) in rev-vdW-DF2, 0.48 eV (56%) in RPBE. Of 5 differences over 0.3 eV between those cases, r²SCAN+rVV10 had the right sign in 3, and was off by 0.45 eV (55%) on average. One reference was measured in supercritical CO₂, and one is our slope through two measured rates. No barrier of a metal precursor, or on a nitride, was checked. As a rough test of energies, one molecule's ligand exchanges in r²SCAN+rVV10 released this share of a whole cycle's measured heat, which includes the film's condensation: 72% for Al₂O₃.", "In 97 random steps of this kind, searched with one potential, a second search with twice the tries found a path more than 0.1 eV lower, or one with no barrier, in 16, where barriers averaged 0.9 eV. Three slower ones hadn't ended, and neither search can find a mechanism that wasn't among its routes.", "On our structures, mostly of non-metals, VASP's single points repeated 133 of r²SCAN+rVV10's barriers to 0.008 eV on average (1% of their mean size), and 159 reaction energies to 0.012 eV (1%). A finer k-mesh moved such values by under 0.01 eV on average (under 1%), and by 0.17 eV at most.", "Energies are electronic ones, extrapolated to no smearing, with no zero-point, thermal or entropy terms and no spin–orbit coupling. They hold for this slab and coverage, and the slab's size wasn't varied for this case."], "doubts": ["Some of these results are doubtful; see the notes after them."], "reacting_bonds": {"site_and_mechanism": "at an OH bonded to two Al, with the proton of a neighbour, an OH bonded to two Al", "bonds_to_form": ["H135–O170", "Si155–O128"], "bonds_to_break": ["O114–H135", "Si155–O170"]}, "outcome": "Three saddles were found on the path. The path's largest rise is from the adsorbed complex to the products apart.", "values": [{"quantity": "barrier", "definition": "The energy of saddle 2 less that of the adsorbed complex. It's the path's largest rise from a minimum to a later saddle. The path itself starts 0.03 eV above the latter, and no barrier between those two was calculated.", "eV": {"r²SCAN+rVV10": 1.64, "HSE06-D3(BJ)": 1.63, "rev-vdW-DF2": 1.54, "RPBE": 2.03, "ωB97M-V": 1.73}, "agreement": "The slab's 4 methods with dispersion span 0.19 eV, or 12% of r²SCAN+rVV10's value.", "zero_point_term_to_add_eV": {"r²SCAN+rVV10": -0.09}}, {"quantity": "saddle's energy from the gas", "definition": "The energy of saddle 2 less that of the reactants apart. It's negative where the saddle lies below the gas's level.", "eV": {"r²SCAN+rVV10": 0.81, "HSE06-D3(BJ)": 0.72, "rev-vdW-DF2": 0.8, "RPBE": 2.33, "ωB97M-V": 0.84}, "agreement": "The slab's 4 methods with dispersion agree on the sign, and span 0.12 eV, or 15% of r²SCAN+rVV10's value. RPBE, without dispersion, has the same sign as r²SCAN+rVV10."}, {"quantity": "reverse barrier, out of an earlier well", "definition": "The energy of saddle 1 less that of intermediate 1. It's the largest such rise on the way back from the path's end. In RPBE, another of the path's saddles or minima gives a larger value, which is the one given. Intermediate 1 comes before the step's own change is complete, and from the path's end back to it the largest rise is only 0.02 eV in r²SCAN+rVV10.", "eV": {"r²SCAN+rVV10": 0.18, "HSE06-D3(BJ)": 0.2, "rev-vdW-DF2": 0.15, "RPBE": 0.04, "ωB97M-V": 0.16}, "agreement": "The slab's 4 methods with dispersion span 0.05 eV, or 28% of r²SCAN+rVV10's value.", "zero_point_term_to_add_eV": {"r²SCAN+rVV10": -0.01}}, {"quantity": "largest rise", "definition": "Each method's own largest rise from one state to a later one, between the reactants and the products, among the states that it calculated. In r²SCAN+rVV10 it's from the adsorbed complex to the products apart.", "eV": {"r²SCAN+rVV10": 2.41, "HSE06-D3(BJ)": 2.37, "rev-vdW-DF2": 2.24, "RPBE": 2.33, "ωB97M-V": 2.37}, "agreement": "The slab's 4 methods with dispersion span 0.17 eV, or 7% of r²SCAN+rVV10's value."}, {"quantity": "adsorption energy", "definition": "The energy of the adsorbed complex less that of the reactants apart. It's negative where the gas binds, before it reacts. Only places near the reacting sites were searched.", "eV": {"r²SCAN+rVV10": -0.82, "HSE06-D3(BJ)": -0.91, "rev-vdW-DF2": -0.74, "RPBE": 0.3, "ωB97M-V": -0.88}, "agreement": "The slab's 4 methods with dispersion agree on the sign, and span 0.17 eV, or 21% of r²SCAN+rVV10's value. RPBE, without dispersion, has the opposite sign to r²SCAN+rVV10."}, {"quantity": "reaction energy", "definition": "The energy of the products apart less that of the reactants apart. It's negative where the step releases energy. The surface after was relaxed from this path's end, and may not be in its lowest form.", "eV": {"r²SCAN+rVV10": 1.58, "HSE06-D3(BJ)": 1.46, "rev-vdW-DF2": 1.51, "RPBE": 2.19, "ωB97M-V": 1.49}, "agreement": "The slab's 4 methods with dispersion agree on the sign, and span 0.12 eV, or 8% of r²SCAN+rVV10's value. RPBE, without dispersion, has the same sign as r²SCAN+rVV10."}, {"quantity": "reaction energy to the lowest product found", "definition": "The same equation's energy, to the lowest product of a separate search over sites and conformers, which a learned potential proposed and DFT relaxed. No path to that product was calculated. This case's series take this value. Its route or site, before it relaxed: at an OH bonded to two Al, with the proton of a neighbour, an OH bonded to two Al. In it O114 is bonded to Si155, Al110 and Al100; O124 is bonded to H135, Al110 and Al103; H135 is bonded to O124; Si155 is bonded to O114, C164, C156 and C160.", "eV": {"r²SCAN+rVV10": -0.04, "HSE06-D3(BJ)": -0.18, "rev-vdW-DF2": 0.03, "RPBE": 0.81, "ωB97M-V": -0.12}, "agreement": "The slab's 4 methods with dispersion lie on both sides of zero, and span 0.21 eV. RPBE, without dispersion, has the opposite sign to r²SCAN+rVV10."}, {"quantity": "reaction energy before anything leaves", "definition": "The energy of the path's end less that of the reactants apart.", "eV": {"r²SCAN+rVV10": 0.8, "HSE06-D3(BJ)": 0.7, "rev-vdW-DF2": 0.8, "RPBE": 2.28, "ωB97M-V": 0.79}, "agreement": "The slab's 4 methods with dispersion agree on the sign, and span 0.10 eV, or 13% of r²SCAN+rVV10's value. RPBE, without dispersion, has the same sign as r²SCAN+rVV10."}, {"quantity": "desorption energy of what leaves", "definition": "The energy of the products apart less that of the path's end. It includes the surface's relaxation afterwards, and no barrier to it was searched for.", "eV": {"r²SCAN+rVV10": 0.79, "HSE06-D3(BJ)": 0.75, "rev-vdW-DF2": 0.71, "RPBE": -0.1, "ωB97M-V": 0.7}, "agreement": "The slab's 4 methods with dispersion agree on the sign, and span 0.09 eV, or 11% of r²SCAN+rVV10's value. RPBE, without dispersion, has the opposite sign to r²SCAN+rVV10."}], "notes": ["No rate is given, since the barrier or the vibrations that were calculated don't support one."], "states": {"about": "All of these are r²SCAN+rVV10's, unless a key names another method. An atom's number is its place in the cell, and a bonded neighbour is any atom within about 1.3 times the sum of the covalent radii, which at a saddle can be a mere contact. Energies count from the surface before the step, with any arriving gas far away. An imaginary wavenumber is from DFT's curvature along a direction that the optimiser's model gave, so its size is a lower limit. Stiff vibrations are the harmonic ones above 1300 cm⁻¹, of the atoms around the reacting bonds alone. A slab's gap and edges are those of the whole thin slab at its k-points, surface states and underside included, so they aren't the material's own. Where a molecule has no bound empty level, its LUMO is a state of its box. The dipole is the whole cell's, and is positive where its positive end is on top.", "in_order": [{"state": "the surface before the step", "is": "a minimum", "lengths_Å": {"O114–H135": 0.96}, "stiff_vibrations_per_cm": [3615, 3837], "bonded_neighbours_Å": {"O114": "H135 0.96, Al110 1.83, Al100 1.94", "O128": "H151 0.97, Al109 1.82, Al100 1.93", "H135": "O114 0.96"}, "bader_charges_e": {"O114": -1.43, "O128": -1.5, "H135": 0.57}, "gap_eV": {"r²SCAN+rVV10": 5.0, "HSE06-D3(BJ)": 5.69}, "band_edges_from_the_vacuum_eV": {"r²SCAN+rVV10": {"highest_filled": -5.57, "lowest_empty": -0.57}, "HSE06-D3(BJ)": {"highest_filled": -6.32, "lowest_empty": -0.63}}, "dipole_e_Å": 0.84}, {"state": "the arriving gas", "is": "a molecule of SiC₅H₁₄O", "lengths_Å": {"Si155–O170": 1.65}, "bonded_neighbours_Å": {"Si155": "O170 1.65, C164 1.86, C156 1.87, C160 1.87", "O170": "C169 1.42, Si155 1.65"}, "bader_charges_e": {"Si155": 3.05, "O170": -1.42}, "homo_lumo_gap_eV": {"r²SCAN+rVV10": 6.22, "HSE06-D3(BJ)": 6.65}}, {"state": "the adsorbed complex", "is": "a minimum off the path, the lowest that was found with the gas whole, which may lie at another site", "energy_eV": -0.82, "lengths_Å": {"Si155–O170": 1.67, "O170–H135": 1.94, "O170–H141": 2.18}, "stiff_vibrations_per_cm": [3622, 3708], "bonded_neighbours_Å": {"H135": "O114 0.97", "H141": "O121 0.96", "Si155": "O170 1.67, C160 1.85, C156 1.87, C164 1.87", "O170": "C169 1.43, Si155 1.67"}, "bader_charges_e": {"H135": 0.6, "H141": 0.59, "Si155": 3.04, "O170": -1.41, "sum over the atoms from the gas": 0.01}, "gap_eV": {"r²SCAN+rVV10": 4.85, "HSE06-D3(BJ)": 5.46}, "dipole_e_Å": 1.0}, {"state": "the path's start", "is": "a minimum", "energy_eV": -0.79, "lengths_Å": {"H135–O170": 2.11, "Si155–O128": 3.73, "O114–H135": 0.96, "Si155–O170": 1.67}}, {"state": "saddle 1", "is": "a saddle", "energy_eV": 0.78, "lengths_Å": {"H135–O170": 1.63, "Si155–O128": 2.18, "O114–H135": 0.98, "Si155–O170": 1.77}, "angles_deg": {"O114–H135–O170": 159, "Si155–O170–H135": 115, "O170–Si155–O128": 78}, "imaginary_wavenumber_per_cm": 142, "stiff_vibrations_per_cm": [3371, 3485], "bonded_neighbours_Å": {"O114": "H135 0.98, Al110 1.79, Al100 1.86", "O128": "H151 0.98, Al109 1.90, Si155 2.18", "H135": "O114 0.98", "Si155": "O170 1.77, O128 2.18, C164 1.89, C160 1.91, C156 1.92", "O170": "C169 1.43, Si155 1.77"}, "bader_charges_e": {"O114": -1.52, "O128": -1.47, "H135": 0.63, "Si155": 3.02, "O170": -1.37}, "gap_eV": {"r²SCAN+rVV10": 5.07, "HSE06-D3(BJ)": 5.64}, "dipole_e_Å": 0.59, "other_bonds_since_the_reactants": "Al100–O128 parted"}, {"state": "intermediate 1", "is": "a minimum", "energy_eV": 0.6, "lengths_Å": {"H135–O170": 1.56, "Si155–O128": 1.81, "O114–H135": 0.99, "Si155–O170": 1.88}, "stiff_vibrations_per_cm": [1327, 3099, 3247], "bonded_neighbours_Å": {"O114": "H135 0.99, Al110 1.78, Al100 1.85", "O128": "H151 0.99, Si155 1.81, Al109 1.96", "H135": "O114 0.99", "Si155": "O128 1.81, O170 1.88, C164 1.91, C160 1.91, C156 1.97", "O170": "C169 1.41, Si155 1.88"}, "bader_charges_e": {"O114": -1.54, "O128": -1.52, "H135": 0.64, "Si155": 3.06, "O170": -1.34}, "gap_eV": {"r²SCAN+rVV10": 4.57, "HSE06-D3(BJ)": 5.1}, "dipole_e_Å": 0.42, "other_bonds_since_the_reactants": "Al100–O128 parted"}, {"state": "saddle 2", "is": "a saddle", "energy_eV": 0.81, "lengths_Å": {"H135–O170": 1.39, "Si155–O128": 1.74, "O114–H135": 1.05, "Si155–O170": 2.54}, "angles_deg": {"O114–H135–O170": 164, "Si155–O170–H135": 97, "O170–Si155–O128": 84}, "imaginary_wavenumber_per_cm": 72, "stiff_vibrations_per_cm": [1332, 1406, 2187, 3274], "bonded_neighbours_Å": {"O114": "H135 1.05, Al110 1.76, Al100 1.82", "O128": "H151 0.99, Si155 1.74, Al109 1.99", "H135": "O114 1.05", "Si155": "O128 1.74, C164 1.87, C160 1.87, C156 1.91", "O170": "C169 1.39"}, "bader_charges_e": {"O114": -1.57, "O128": -1.54, "H135": 0.65, "Si155": 3.01, "O170": -1.25}, "gap_eV": {"r²SCAN+rVV10": 4.24, "HSE06-D3(BJ)": 4.93}, "dipole_e_Å": 0.47, "other_bonds_since_the_reactants": "Al100–O128 parted"}, {"state": "intermediate 2", "is": "a minimum", "energy_eV": 0.8, "lengths_Å": {"H135–O170": 1.35, "Si155–O128": 1.73, "O114–H135": 1.08, "Si155–O170": 2.92}, "other_bonds_since_the_reactants": "Al100–O128 parted"}, {"state": "saddle 3", "is": "a saddle", "energy_eV": 0.8, "lengths_Å": {"H135–O170": 1.21, "Si155–O128": 1.73, "O114–H135": 1.18, "Si155–O170": 2.99}, "angles_deg": {"O114–H135–O170": 166, "Si155–O170–H135": 88, "O170–Si155–O128": 84}, "imaginary_wavenumber_per_cm": 156, "stiff_vibrations_per_cm": [1319, 1336, 1595, 3279], "bonded_neighbours_Å": {"O114": "H135 1.18, Al110 1.75, Al100 1.80", "O128": "H151 0.99, Si155 1.73, Al109 1.98", "H135": "O114 1.18, O170 1.21", "Si155": "O128 1.73, C164 1.86, C160 1.86, C156 1.89", "O170": "H135 1.21, C169 1.39"}, "bader_charges_e": {"O114": -1.59, "O128": -1.54, "H135": 0.64, "Si155": 3.02, "O170": -1.24}, "gap_eV": {"r²SCAN+rVV10": 4.27, "HSE06-D3(BJ)": 5.01}, "dipole_e_Å": 0.51, "other_bonds_since_the_reactants": "Al100–O128 parted"}, {"state": "the path's end", "is": "a minimum", "energy_eV": 0.8, "lengths_Å": {"H135–O170": 1.08, "Si155–O128": 1.72, "O114–H135": 1.36, "Si155–O170": 3.11}, "stiff_vibrations_per_cm": [1332, 1427, 1932, 3278], "bonded_neighbours_Å": {"O114": "Al110 1.74, Al100 1.79", "O128": "H151 0.99, Si155 1.72, Al109 1.98", "H135": "O170 1.08", "Si155": "O128 1.72, C164 1.86, C160 1.86, C156 1.89", "O170": "H135 1.08, C169 1.40"}, "bader_charges_e": {"O114": -1.61, "O128": -1.54, "H135": 0.64, "Si155": 3.02, "O170": -1.23}, "gap_eV": {"r²SCAN+rVV10": 4.56, "HSE06-D3(BJ)": 5.29}, "dipole_e_Å": 0.62, "other_bonds_since_the_reactants": "Al100–O128 parted"}, {"state": "the surface after the step", "is": "a minimum", "lengths_Å": {"Si155–O128": 1.71}, "stiff_vibrations_per_cm": [1338, 3197], "bonded_neighbours_Å": {"O114": "Al110 1.74, Al100 1.78", "O128": "H151 1.00, Si155 1.71, Al109 1.97", "Si155": "O128 1.71, C164 1.86, C160 1.86, C156 1.88"}, "bader_charges_e": {"O114": -1.66, "O128": -1.55, "Si155": 3.04}, "gap_eV": {"r²SCAN+rVV10": 4.0, "HSE06-D3(BJ)": 4.69}, "band_edges_from_the_vacuum_eV": {"r²SCAN+rVV10": {"highest_filled": -4.55, "lowest_empty": -0.55}, "HSE06-D3(BJ)": {"highest_filled": -5.34, "lowest_empty": -0.65}}, "dipole_e_Å": 0.84, "other_bonds_since_the_reactants": "Al100–O128 parted"}, {"state": "the leaving gas", "is": "a molecule of C₂H₆O", "lengths_Å": {"H135–O170": 0.96}, "stiff_vibrations_per_cm": [1328, 3825], "bonded_neighbours_Å": {"H135": "O170 0.96", "O170": "H135 0.96, C169 1.43"}, "bader_charges_e": {"H135": 0.56, "O170": -1.11}, "homo_lumo_gap_eV": {"r²SCAN+rVV10": 6.35, "HSE06-D3(BJ)": 6.97}}]}, "structures": {"about": "Positions in Å of the reacting groups and the atoms that hold them, with the vacuum along +z. The slab is periodic in its plane, so two bonded atoms may be printed a cell apart. The minima and saddles are r²SCAN+rVV10's.", "the path's start": "Al100 1.79 5.18 11.40; Al109 3.57 3.13 11.72; Al110 2.67 7.79 11.73; O114 1.54 6.67 12.59; O128 3.18 4.65 12.62; H135 1.80 6.37 13.46; H151 3.92 5.28 12.63; Si155 2.36 5.07 16.23; C156 2.85 3.36 15.72; H157 2.04 2.64 15.86; H158 3.09 3.40 14.66; H159 3.72 3.00 16.27; C160 1.80 5.12 18.02; H161 1.00 4.41 18.21; H162 1.46 6.11 18.33; H163 2.64 4.85 18.67; C164 3.76 6.26 15.95; H165 4.20 6.07 14.96; H166 3.43 7.30 15.98; H167 4.55 6.14 16.69; C168 -1.21 5.91 15.88; C169 0.14 6.51 15.55; O170 1.08 5.47 15.24; H171 -1.57 5.34 15.03; H172 -1.14 5.26 16.76; H173 -1.93 6.70 16.10; H174 0.07 7.16 14.68; H175 0.52 7.11 16.39", "saddle 1": "Al100 1.71 5.21 11.32; Al109 3.59 3.13 11.78; Al110 2.68 7.77 11.74; O114 1.56 6.62 12.53; O128 3.30 4.54 13.02; H135 1.71 6.27 13.43; H151 4.06 5.15 12.90; Si155 3.11 4.50 15.19; C156 4.67 3.37 15.24; H157 4.51 2.32 14.99; H158 5.56 3.75 14.73; H159 4.92 3.38 16.31; C160 2.18 3.35 16.40; H161 1.61 2.65 15.78; H162 1.46 3.84 17.05; H163 2.85 2.75 17.02; C164 3.98 6.06 15.82; H165 4.88 6.23 15.22; H166 3.37 6.96 15.79; H167 4.32 5.91 16.85; C168 -0.58 5.35 15.78; C169 0.81 5.95 15.67; O170 1.60 5.26 14.70; H171 -1.09 5.41 14.82; H172 -0.53 4.31 16.09; H173 -1.17 5.90 16.52; H174 0.73 7.00 15.34; H175 1.31 5.96 16.64", "saddle 2": "Al100 1.67 5.24 11.30; Al109 3.61 3.09 11.74; Al110 2.69 7.75 11.75; O114 1.61 6.58 12.53; O128 3.44 4.52 13.12; H135 1.46 6.28 13.52; H151 4.15 5.18 12.89; Si155 3.42 4.39 14.86; C156 5.01 3.49 15.41; H157 5.05 2.42 15.21; H158 5.97 3.93 15.13; H159 4.98 3.56 16.51; C160 2.16 3.16 15.49; H161 1.33 3.02 14.80; H162 1.75 3.55 16.42; H163 2.63 2.19 15.71; C164 3.75 6.08 15.58; H165 4.81 6.33 15.51; H166 3.14 6.86 15.13; H167 3.50 6.06 16.65; C168 -0.93 5.33 15.86; C169 0.34 6.14 15.59; O170 1.17 5.53 14.65; H171 -1.51 5.23 14.94; H172 -0.67 4.33 16.21; H173 -1.56 5.81 16.62; H174 0.03 7.15 15.24; H175 0.87 6.30 16.54", "saddle 3": "Al100 1.66 5.25 11.33; Al109 3.62 3.09 11.74; Al110 2.67 7.73 11.77; O114 1.63 6.57 12.56; O128 3.47 4.52 13.10; H135 1.28 6.32 13.66; H151 4.11 5.24 12.85; Si155 3.51 4.37 14.82; C156 5.04 3.43 15.42; H157 5.03 2.36 15.22; H158 6.02 3.83 15.13; H159 5.00 3.53 16.52; C160 2.11 3.31 15.43; H161 1.30 3.21 14.71; H162 1.70 3.76 16.33; H163 2.48 2.31 15.69; C164 3.74 6.08 15.51; H165 4.77 6.42 15.36; H166 3.03 6.79 15.08; H167 3.56 6.06 16.59; C168 -1.23 5.65 15.83; C169 -0.04 6.51 15.43; O170 0.89 5.80 14.68; H171 -1.74 5.29 14.94; H172 -0.89 4.79 16.41; H173 -1.94 6.21 16.44; H174 -0.43 7.38 14.86; H175 0.43 6.93 16.34", "the path's end": "Al100 1.66 5.26 11.34; Al109 3.62 3.10 11.74; Al110 2.65 7.72 11.78; O114 1.62 6.55 12.57; O128 3.48 4.52 13.10; H135 1.18 6.33 13.85; H151 4.07 5.27 12.85; Si155 3.53 4.36 14.82; C156 5.03 3.38 15.42; H157 4.99 2.31 15.21; H158 6.02 3.75 15.12; H159 4.99 3.47 16.51; C160 2.09 3.35 15.43; H161 1.30 3.24 14.70; H162 1.66 3.84 16.31; H163 2.43 2.35 15.73; C164 3.77 6.07 15.50; H165 4.80 6.41 15.31; H166 3.05 6.77 15.09; H167 3.63 6.05 16.58; C168 -1.31 5.74 15.86; C169 -0.16 6.63 15.43; O170 0.83 5.89 14.76; H171 -1.78 5.30 14.98; H172 -0.94 4.93 16.50; H173 -2.06 6.31 16.42; H174 -0.55 7.43 14.78; H175 0.28 7.13 16.31"}, "notes_on_the_results": {"doubts": ["This path's product lies 1.6 eV above the lowest that was found in r²SCAN+rVV10, so the rise to it is this path's alone, and the step's may be far lower."]}, "run_times": ["search for the step's paths with the learned potential PET-MAD and D3(BJ) (175 atoms): 16,839 s on 16 vCPUs (AMD EPYC).", "first guesses at the step's saddles with the learned potential PET-MAD and D3(BJ) (175 atoms): 928 s on 16 vCPUs (AMD EPYC).", "searches for saddles and their ends with a learned potential, and not DFT, 3 runs (175 atoms): 34 to 395 s each on one shared H100.", "turning groups about their bonds, with no energies: 4 s on 4 vCPUs (AMD EPYC).", "relaxations with a learned potential, and not DFT, 2 runs (166 to 175 atoms): 22 to 41 s each on one shared H100.", "checks of the proposed structures with the learned potential PET-MAD and D3(BJ), 2 runs (175 atoms): 51 to 626 s each on 8 vCPUs (AMD EPYC).", "r²SCAN+rVV10 relaxation in our DFT code, with the learned potential PET-MAD choosing the steps, 10 runs (154 to 175 atoms): 34 to 158 s each on 16 vCPUs (AMD EPYC, Intel Xeon).", "r²SCAN+rVV10 single point in our DFT code, with a search for lower electronic states, 17 runs (154 to 175 atoms): 48 to 223 s each on 16 vCPUs (AMD EPYC, Intel Xeon).", "r²SCAN+rVV10 relaxation of a molecule in our DFT code, with the learned potential PET-MAD choosing the steps, 3 runs (9 to 21 atoms): 18 to 107 s each on 8 vCPUs (AMD EPYC, Intel Xeon).", "r²SCAN+rVV10 single point of a molecule in our DFT code, with a search for lower electronic states, 3 runs (9 to 21 atoms): 29 to 57 s each on 8 vCPUs (AMD EPYC).", "r²SCAN+rVV10 search for saddles and their ends in our DFT code, with the learned potential PET-MAD choosing the steps (175 atoms): 3,497 s on 16 vCPUs (AMD EPYC).", "search for the lowest product with the learned potential PET-MAD and D3(BJ) (175 atoms): 853 s on 16 vCPUs (AMD EPYC).", "rev-vdW-DF2 single point in our DFT code, with a search for lower electronic states, 3 runs (154 to 175 atoms): 30 to 66 s each on 16 vCPUs (AMD EPYC, Intel Xeon).", "RPBE single point in our DFT code, with a search for lower electronic states, 3 runs (154 to 175 atoms): 27 to 49 s each on 16 vCPUs (AMD EPYC).", "HSE06-D3(BJ) single point in our DFT code, with a search for lower electronic states, 2 runs (166 to 175 atoms): 18 to 23 s each on one H200.", "ωB97M-V single point in our DFT code, with a search for lower electronic states, 3 runs (154 to 175 atoms): 21 to 30 s each on one H200.", "rev-vdW-DF2 single point of a molecule in our DFT code, with a search for lower electronic states, 2 runs (9 to 21 atoms): 27 to 29 s each on 8 vCPUs (AMD EPYC).", "RPBE single point of a molecule in our DFT code, with a search for lower electronic states, 2 runs (9 to 21 atoms): 17 to 19 s each on 8 vCPUs (AMD EPYC).", "HSE06-D3(BJ) single point of a molecule in our DFT code, with a search for lower electronic states (21 atoms): 14 s on one H200.", "ωB97M-V single point of a molecule in our DFT code, with a search for lower electronic states (21 atoms): 15 s on one H200.", "HSE06-D3(BJ) single point of a molecule in our DFT code, with a search for lower electronic states (9 atoms): 29 s on 8 vCPUs (AMD EPYC).", "ωB97M-V single point of a molecule in our DFT code, with a search for lower electronic states (9 atoms): 245 s on 8 vCPUs (Intel Xeon).", "HSE06-D3(BJ) single point in our DFT code, with a search for lower electronic states (154 atoms): 18 s on one H100.", "rev-vdW-DF2 single points on 6 structures in our DFT code, with a search for lower electronic states (175 atoms): 347 s on 16 vCPUs (AMD EPYC).", "RPBE single points on 6 structures in our DFT code, with a search for lower electronic states (175 atoms): 154 s on 16 vCPUs (AMD EPYC).", "HSE06-D3(BJ) single points on 6 structures in our DFT code, with a search for lower electronic states (175 atoms): 102 s on one H200.", "ωB97M-V single points on 6 structures in our DFT code, with a search for lower electronic states (175 atoms): 165 s on one H200.", "r²SCAN+rVV10 force constants by finite differences in our DFT code, 8 runs (154 to 175 atoms): 297 to 1,304 s each on 16 vCPUs (AMD EPYC, Intel Xeon).", "r²SCAN+rVV10 force constants by finite differences in our DFT code, 2 runs (9 to 21 atoms): 253 to 315 s each on 8 vCPUs (AMD EPYC, Intel Xeon)."]}